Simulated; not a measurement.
{"formula": "Ba2Cu2F7", "space_group": "P-1", "property": "magnetic ground state among collinear orders", "method": {"name": "r²SCAN", "program": "dft", "known_error": "On insulators without a U in our tests, it told rightly whether a magnet has a net moment or is an antiferromagnet in 124 of 135, missed measured ordered moments by 0.4 μB on average, and gave an order to 9 of 22 that really have none. Its competing phases and elements may have used any of our builds. Put on one zero, their energies agreed within 0.13 meV per atom in nine of ten, but about one magnetic run in fifty ended in another state."}, "notes": ["The moments are spins alone, and a site's is that within a sphere whose radius is about 0.4 of its atom's shortest bond.", "A label such as F2 counts that element's sites, in the structure's order."], "caution": "Some of these results are doubtful; see the notes after them.", "structure": {"cell": {"a": 4.972, "b": 6.151, "c": 6.78, "alpha": 66.16, "beta": 82.35, "gamma": 82.39}, "sites": [["Ba", "2i", 0.2486, 0.6157, 0.2322], ["Cu", "2i", 0.2353, 0.9962, 0.6401], ["F", "1a", 0, 0, 0], ["F", "2i", 0.0558, 0.7784, 0.5571], ["F", "2i", 0.3257, 0.297, 0.6411], ["F", "2i", 0.4785, 0.7509, 0.8307]], "relaxed_in": "r²SCAN", "starting_structure": "a calculated one from the Alexandria database"}, "values": {"magnetic_order": "ferromagnetic", "kind_of_order_is_decided_in_this_method": false, "net_moment_μB_per_formula_unit": 1.0, "magnetisation_T": 0.062, "site_moments_μB": {"Cu": 0.42, "F2": 0.05}, "list_of_orders": [{"order": "spins opposed in all of the Cu–Cu pairs at 3.03 Å, all at 5.14 Å and none at 5.94 Å", "energy_meV_per_magnetic_atom": -0.2}, {"order": "spins opposed in all of the Cu–Cu pairs at 3.03 Å, none at 5.14 Å and none at 5.94 Å", "energy_meV_per_magnetic_atom": -0.2}, {"order": "parallel spins", "energy_meV_per_magnetic_atom": 0}, {"order": "spins opposed in none of the Cu–Cu pairs at 3.03 Å, all at 5.14 Å and none at 5.94 Å", "energy_meV_per_magnetic_atom": 0.1}]}, "ground_state": {"method": "r²SCAN", "program": "dft", "energy_above_hull_meV_per_atom": 135}, "notes_on_the_results": {"notes": ["By their coarse meshes of k-points, the list's energies can be several meV off.", "The lowest orders that were compared lie within 1 meV per magnetic atom of each other, so in this method the crystal would order only below about 10 K, if at all, unless other pairs of spins couple more strongly.", "The magnetic order is undecided, since the lowest states are too close to rank with confidence. One of them has opposed spins and no net moment, and the values are for another.", "No state is clearly lower than this one, of those found from 18 collinear starts. The list's distances and energies, per Cu, are from rougher runs with fewer k-points, on the structure relaxed from parallel spins. With the full k-points, and relaxed only where that promised a gain, the best other state lies 0.2 meV per Cu lower. That is so slight that parallel spins are shown by convention. In the rougher runs, an opposed order at +0.6 meV per Cu has a gap in r²SCAN that is 0.08 eV wider than parallel spins'. The list leaves out further states, from +0.2 up.", "Without a U, the gap in r²SCAN of a compound with moments on an open d shell can be several times too narrow."]}}